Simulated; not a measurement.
{"step": "Al(N(CH3)2)2F* → Al(N(CH3)2)2* + F*", "face": "CoAl(110)", "about": "Part of a network of reactions for the thermal atomic layer deposition of CoAl on itself. The slab was cut from the crystal at rev-vdW-DF2's lattice (a = 2.839 Å), and is 6.2 Å thick, with its lowest 50% of atoms held and Al and Co outermost. It's the face that NiAl and RhAl have lowest in rev-vdW-DF2, and its surface energy is 5% above that of CoAl's own lowest, (210), at the middle of the film's range of chemical potentials. In rev-vdW-DF2's tests of this slab with Cl, CO and an adatom, a finer k-mesh than the energies' moved an energy of adsorption by up to 0.02 eV (0.8%), a wider cell (where the site was the same) by 0.006 eV (0.3%), and more held layers by 0.04 eV (1.9%), where the percentages are of those energies' mean size. The clean slab has no moment in rev-vdW-DF2, but r²SCAN+rVV10 has a magnetic state that is 41 meV an atom lower, which isn't used.", "method": "Plane-wave PAW DFT in our DFT code. rev-vdW-DF2 made the structures and vibrations, from starts that learned potentials proposed, and r²SCAN+rVV10, optB88-vdW and RPBE are single points on those structures. optB88-vdW is close kin to rev-vdW-DF2, so their agreement shows little, and RPBE has no dispersion, so it binds large fragments too weakly. A star marks what is adsorbed. Each fragment is alone in its cell on a clean face, where a film that grows is crowded and rough. Energies are electronic, with no zero-point energy unless they say so. The slab is Al32Co32, with its lowest 32 atoms held, in a cell of 0.91 nm² by 25 Å, with a dipole correction. Its k-mesh is 2×2 shifted for structures and 3×3 shifted for energies, which are extrapolated from a Gaussian smearing of 0.2 eV. Each energy had a search for lower electronic states. rev-vdW-DF2's also tested for a magnet, and the other methods have spin only where it found one. Wavenumbers are with the slab held still, so by the reduced mass the stretch of a bond to one of its atoms is too low, by up to about half where that atom is much the lighter. Reactants and products are each at their lowest found, and apart, from runs that aren't among those timed here. Free molecules and solids were relaxed in rev-vdW-DF2 too, in cells and meshes of their own, and each method has one cutoff for them and the slab. Atoms count as bonded within 1.22 times the sum of their covalent radii plus 0.1 Å, and hollows of different stacking aren't told apart.", "search": "The learned potential PET-MAD began 18 scans and 40 guesses with the bonds half made, and refined the lowest, which it also tried at 24 other places. Another learned potential climbed from 32 copies of the lowest tops. A second search began from a low pose of Al(N(CH3)2)2F* that DFT had relaxed, and DFT also tried pulling that apart. DFT tried 2 of the lowest paths, and a lower one may exist. Moves between sites and conformers are taken to be faster than the step. One calculator jumped between all these structures, which is the likely cause of any warning on its trajectory's energy.", "known_errors": ["Against 15 barriers of small molecules on Ru, Rh, Ir and NiAl, derived from measurements (three are those of functionals that match molecular beams, one of them RPBE), the mean absolute error was 0.41 eV (46% of the mean size) in rev-vdW-DF2, 0.50 (55%) in r²SCAN+rVV10, 0.35 (39%) in optB88-vdW and 0.16 (18%) in RPBE. On average rev-vdW-DF2 put the 7 from the gas 0.56 eV (77%) too low, the 5 splittings on the surface 0.29 eV (31%) too low and the 3 recombinations 0.28 eV (22%) too high. In rev-vdW-DF2, 29 differences between them of over 0.2 eV (0.87 on average) were 58% off, and 86% had the right sign. So rev-vdW-DF2 missed our pass mark (0.2 eV and 25%, with differences under 50% off and 85% right in sign). RPBE met it. Trends between faces are barely tested. No measured case had a halogen, a precursor or a large ligand, or was on Mo or a silicide.", "In all 26 whole reactions that were checked against tabulated enthalpies (of metal halides, carbonyls and RuO₄), all four methods put the way from the gaseous precursor to the film too far uphill, by a mean 1.6 to 1.9 eV a molecule (47% to 57% of the mean size). Their spread doesn't show this error, and how it's shared among the steps is unknown.", "A random 162 steps were searched again on PET-MAD alone, about three times as hard and from another seed. In rev-vdW-DF2 its top was over 0.1 eV lower (about 14% of a typical barrier) in 24, and that much higher in 11. Only 10 of the lower ones were converged saddles that lead to the products, and those were at most 0.5 eV lower.", "As a test of the program alone, VASP made r²SCAN+rVV10 single points on the same structures for 1099 steps of smaller fragments without spin. Its barriers differed from our DFT code's by a mean 0.004 eV (0.6% of their mean size), and by at most 0.03."], "outcome": "The top is a saddle that was converged on DFT's forces, with a negative curvature along its mode. DFT relaxations from its two sides gave the structures before and after it. Those could stop at 0.05 eV/Å, so either may be a shelf and no true minimum.", "top_above_the_reactants_eV": {"rev-vdW-DF2": 0.92, "r²SCAN+rVV10": 0.67, "optB88-vdW": 1.02, "RPBE": 0.84, "range": "0.35 eV, 41% of their mean size (0.35 eV without RPBE)"}, "top_above_the_free_molecule_eV": {"rev-vdW-DF2": -1.66, "r²SCAN+rVV10": -2.03, "optB88-vdW": -1.69, "RPBE": -0.23, "range": "1.80 eV, 128% of their mean size (0.37 eV without RPBE)", "signs": "agree"}, "reaction_energy_eV": {"rev-vdW-DF2": 0.89, "r²SCAN+rVV10": 0.83, "optB88-vdW": 0.96, "RPBE": 0.91, "range": "0.13 eV, 14% of their mean size (0.13 eV without RPBE)", "signs": "agree"}, "rates": {"about": "By transition-state theory, at kT/h over the highest in free energy of the top and the two sides, with no tunnelling, diffusion or count of equivalent paths. Where two fragments meet, a constant is per site, and is to be multiplied by both coverages. The adsorbate's atoms vibrate harmonically on a rigid slab, with imaginary modes and those under 50 cm⁻¹ raised to that, which understates the entropy of what is loosely bound.", "°C": [200, 300, 400], "forward": {"rev-vdW-DF2_zero_point_change_to_the_top_eV": -0.05, "rev-vdW-DF2_prefactor_over_the_top_at_300_°C_per_s": "2.9e+13", "log10_rate_constant_per_s": {"rev-vdW-DF2": [4.1, 5.8, 6.9], "r²SCAN+rVV10": [5.4, 7.0, 8.1], "optB88-vdW": [3.0, 4.9, 6.2], "RPBE": [4.6, 6.3, 7.5], "range": [2.4, 2.1, 1.9], "range_without_RPBE": [2.4, 2.1, 1.9]}}, "backward": {"rev-vdW-DF2_zero_point_change_to_the_top_eV": 0.0, "rev-vdW-DF2_prefactor_over_the_top_at_300_°C_per_s": "4.7e+12", "log10_rate_constant_per_s": {"rev-vdW-DF2": [12.3, 12.4, 12.4], "r²SCAN+rVV10": [13.0, 13.1, 13.1], "optB88-vdW": [12.0, 12.1, 12.2], "RPBE": [13.0, 13.1, 13.1], "range": [1.0, 1.0, 0.9], "range_without_RPBE": [1.0, 1.0, 0.9]}}, "from_the_gas": {"about": "Of an ideal gas that is trapped at every collision, and then either leaves or takes this step, on 15 sites a nm².", "collisions_per_site_and_s_at_10_Pa": [7000.0, 6300.0, 5800.0], "log10_chance_per_collision": {"rev-vdW-DF2": [0.0, 0.0, 0.0], "r²SCAN+rVV10": [0.0, 0.0, 0.0], "optB88-vdW": [0.0, 0.0, 0.0], "RPBE": [-4.5, -4.6, -4.6], "range": [4.5, 4.6, 4.6], "range_without_RPBE": [0.0, 0.0, 0.0]}}}, "in_rev-vdW-DF2": {"apart": {"Al(N(CH3)2)2F*": "Al to 2 Al and 1 Co; N to 1 Al (×2)", "Al(N(CH3)2)2*": "Al to 2 Al and 2 Co; N to 1 Al (×2)", "F*": "F to 1 Al and 1 Co"}, "along_the_path": {"before": {"eV_against_the_top_on_the_structures_mesh": -0.51, "parting_Al1–F20_Å": 1.84, "bonded": "Al to 2 Al and 2 Co; N to 1 Co; F to 1 Al"}, "top": {"eV_against_the_top_on_the_structures_mesh": 0.0, "parting_Al1–F20_Å": 2.84, "bonded": "Al to 2 Al and 2 Co; N to 1 Co; F to 1 Al"}, "after": {"eV_against_the_top_on_the_structures_mesh": 0.0, "parting_Al1–F20_Å": 2.97, "bonded": "Al to 2 Al and 2 Co; N to 1 Co; F to 1 Al and 1 Co"}}, "at_the_top": {"bonds_to_the_slab_Å": {"Al1–Co(s)": [2.29, 2.82], "Al1–Al(s)": [2.9, 3.0], "N15–Co(s)": [2.13], "F20–Al(s)": [1.81]}, "own_bonds_Å": {"Al1–N6": 1.8, "C2–N6": 1.45, "N6–C7": 1.45, "Al1–N15": 1.94, "C11–N15": 1.48, "N15–C16": 1.48}, "bader_charge_e": -0.22, "bader_charges_e": {"Al1": 2.11, "C2": 0.36, "N6": -1.4, "C7": 0.34, "C11": 0.29, "N15": -1.26, "C16": 0.29, "F20": -0.87}, "work_function_eV": {"clean": 5.0, "with_it": 4.28}, "d_band_centre_of_the_bonded_atoms_when_clean_eV": -0.72, "largest_move_of_a_slab_atom_Å": 0.28, "wavenumbers_cm-1": "15i 42 64 69 84 105 119 133 181 188 204 212 227 237 272 284 304 307 363 395 416 462 531 632 896 970 1004 1049 1065 1076 1098 1120 1124 1150 1199 1250 1383 1388 1407 1414 1415 1416 1425 1434 1442 1443 1452 1464 2850 2861 2873 2879 2881 2890 2927 2930 2943 2969 3013 3022", "structure_Å": "Al1 0.00 0.00 1.97; C2 -0.22 -0.29 4.85; H3 -1.18 -0.14 5.39; H4 0.30 0.68 4.82; H5 0.39 -0.98 5.45; N6 -0.45 -0.81 3.51; C7 -1.17 -2.07 3.56; H8 -1.37 -2.45 2.55; H9 -2.15 -1.96 4.07; H10 -0.60 -2.84 4.11; C11 0.60 2.76 2.87; H12 0.52 2.60 3.96; H13 1.27 3.62 2.70; H14 -0.41 3.01 2.50; N15 1.13 1.55 2.20; C16 2.42 1.23 2.87; H17 2.85 0.30 2.48; H18 3.15 2.05 2.71; H19 2.27 1.12 3.96; F20 -2.16 1.78 1.48; Al(s) -1.20 1.69 -0.05; Al(s) 2.09 -0.67 -0.08; Co(s) 1.25 1.69 0.08; Co(s) -0.38 -0.62 -0.21"}}, "notes": ["No barrier was sought between the gas and its adsorbed state.", "In r²SCAN+rVV10, RPBE the top lies below the reactants or the products, so the barrier is only the rise to the higher of those."], "run_times": ["a search for a fragment's poses with the learned potential PET-MAD (84 atoms): 438 s on 16 vCPUs (AMD EPYC).", "a search for a step's saddles with the learned potential PET-MAD, 2 runs (84 atoms): 662 to 838 s each on 16 vCPUs (AMD EPYC, Intel Xeon).", "rev-vdW-DF2 search for a saddle and its ends in our DFT code, with the learned potential PET-MAD choosing the steps, 3 runs (84 atoms): 309 to 2,493 s each on 16 vCPUs (AMD EPYC, Intel Xeon).", "rev-vdW-DF2 relaxation of a slab in our DFT code (64 atoms): 17 s on 16 vCPUs (AMD EPYC).", "rev-vdW-DF2 single point on a slab in our DFT code, with a search for lower electronic states, 3 runs (64 to 84 atoms): 11 to 345 s each on 16 vCPUs (AMD EPYC).", "r²SCAN+rVV10 single point on a slab in our DFT code, with a search for lower electronic states, 2 runs (64 to 84 atoms): 66 to 147 s each on 16 vCPUs (AMD EPYC, Intel Xeon).", "optB88-vdW single point on a slab in our DFT code, with a search for lower electronic states, 2 runs (64 to 84 atoms): 23 to 174 s each on 16 vCPUs (AMD EPYC, Intel Xeon).", "RPBE single point on a slab in our DFT code, with a search for lower electronic states, 2 runs (64 to 84 atoms): 18 to 31 s each on 16 vCPUs (AMD EPYC).", "searches for saddles and their ends with a learned potential, and not DFT (84 atoms): 21 s on one shared H100.", "rev-vdW-DF2 force constants of an adsorbate by finite differences in our DFT code, 4 runs (84 atoms): 295 to 691 s each on 16 vCPUs (AMD EPYC, Intel Xeon)."]}